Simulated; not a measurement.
{"series": "Si on the Ga site of Al₀.₂₅Ga₀.₇₅N in a stack of Si₃N₄ on the polar faces of Al₀.₂₅Ga₀.₇₅N, by its depth at interface 2, the N face, (000-1), of Al₀.₂₅Ga₀.₇₅N under Si₃N₄", "what_changes": "its depth, and with it the local bonds and strain, and the potential of any built-in field, which in a glass is an accident of this small cell", "about": "These values are gathered from the members' own records, and the series may have further members that aren't given here. A pair of members is compared in the methods that have both. The methods disagree on it if two put it in opposite orders, each by more than any stated margin, and it's otherwise too close to tell if one is within that margin. Signs are counted likewise. A percentage is null where the mean size is within the margin. Agreement between methods doesn't show that they're right.", "quantities": [{"quantity": "the formation energy of charge +1, in eV, with atoms exchanged with their elements and the Fermi level at the valence edge of Al₀.₂₅Ga₀.₇₅N", "methods_and_checks": ["Plane-wave PAW DFT, with waves that fade out about a cutoff of 510 eV and end at 561, the one k-point (¼, ¼, ¼) and 0.01 eV of Gaussian smearing. The meta-GGA r²SCAN and the screened hybrid HSE06 each relaxed all the atoms, at a fixed lattice. Each cell is a periodic stack of 200 to 350 atoms or so, and a charge's images are corrected for in a model of layered dielectrics. Each charge has the lowest form that a search found near that site with the charge kept at the defect. Where a level lies outside the stack's gap, one of its charges is only metastable, and may lie several eV over a form that gives its carrier to the bands. A layer's band edges are calculated apart, in the same functional on a k-mesh, and lined up by the potential at its inner atoms. They are the bulk material's, and lack a thin layer's confinement, though a monolayer's are those of the lone sheet. A crystal's have r²SCAN's shift from spin–orbit coupling, which nothing else has, and a glass's lie in the tails of its bands. Against 10 measured levels of dangling bonds at Si and SiC under SiO₂, HSE06 was 0.58 eV off on average (28% of the gap). That failed our check, as it did no better between like cases than predicting no change. On Si its +1/0 levels were on average 0.31 eV too low (28%), and its 0/−1 levels 0.13 eV too high (12%). On SiC those of a C adatom over a second-layer C, which may not be the measured centre, were 2.01 eV too high (62%). On the hollow site, which was tried afterwards, its +1/0 level was 0.43 eV too low (13%), and its 0/−1 level 0.92 eV too high (28%). Against 46 measured levels of main-group defects in bulk crystals, placed in the middle of such stacks' channels, HSE06 gave a value for 43, and was 0.13 eV off on average (7% of the gap). That missed our marks, but beat predicting no change between like cases. Against 24 measured levels of transition metals placed likewise, HSE06 was 0.18 eV off on average (13% of the gap). That passed our check. Against 9 measured levels in insulators, which are less surely assigned, HSE06 gave a value for 7, and was 0.54 eV off on average (8% of the insulator's calculated gap), mostly too low. That missed our marks, but beat predicting no change between like cases. Against 36 measured valence offsets at insulators, HSE06 was 0.73 eV off on average (36% of their size), mostly too low. That missed our marks, but beat predicting no change between like cases. HSE06's isotropic hyperfine couplings were a median of 22% from 9 measured ones. That missed our marks, but beat predicting no change between like cases."], "members": [{"member": "1.5 Å into the Al₀.₂₅Ga₀.₇₅N from interface 2, the N face, (000-1), of Al₀.₂₅Ga₀.₇₅N under Si₃N₄ (at Ga18, which was bonded to four N)", "HSE06": -3.72, "HISS": -4.09, "r²SCAN": -3.13}, {"member": "3.9 Å into the Al₀.₂₅Ga₀.₇₅N from interface 2, the N face, (000-1), of Al₀.₂₅Ga₀.₇₅N under Si₃N₄ (at Ga46, which was bonded to four N)", "HSE06": -3.4, "HISS": -3.76, "r²SCAN": -2.8}, {"member": "5.8 Å into the Al₀.₂₅Ga₀.₇₅N from interface 1, the metal face, (0001), of Al₀.₂₅Ga₀.₇₅N under Si₃N₄ (at Ga78, which was bonded to four N)", "HSE06": -3.46, "HISS": -3.85, "r²SCAN": -2.86}], "agreement": {"margin": 0.05, "all methods": {"on_each_member's_sign": {"agree": 3, "disagree": 0}, "on_each_pair's_order": {"agree": 3, "disagree": 0}}, "HISS against HSE06": {"on_each_member's_sign": {"agree": 3, "disagree": 0}, "on_each_pair's_order": {"agree": 3, "disagree": 0}, "mean_difference": -0.373, "mean_absolute_difference_as_percent_of_the_mean_size": 10.6, "mean_absolute_difference_in_changes_between_members_as_percent_of_their_mean_size": 9.4}, "r²SCAN against HSE06": {"on_each_member's_sign": {"agree": 3, "disagree": 0}, "on_each_pair's_order": {"agree": 3, "disagree": 0}, "mean_difference": 0.597, "mean_absolute_difference_as_percent_of_the_mean_size": 16.9, "mean_absolute_difference_in_changes_between_members_as_percent_of_their_mean_size": 3.1}}}]}